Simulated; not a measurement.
{"formula": "BaSr2MgSe4", "space_group": "Cmcm", "property": "effective masses", "method": {"name": "r²SCAN+rVV10 without spin–orbit coupling or phonons, as the bare bands' conductivity masses, averaged over each edge's carriers at 300 K", "program": "The DFT code and BoltzTraP2 26.3.1", "known_error": "In our tests against HSE06 with spin–orbit coupling, r²SCAN's mean masses were 8% off for the electrons of 12 semiconductors and 13% off for the holes of nine, which were mostly too light."}, "notes": ["A carrier's mass is the harmonic mean over directions.", "The distance to the next band is the least at one k-point, among the states within 0.1 eV of the edge.", "Coordinates of k are in the reciprocal axes of the conventional cell.", "The remaining notes are on the crystal's structure and ground state.", "The gap in r²SCAN+rVV10 is typically 20 to 30% too narrow, by our tests."], "values": {"electron_mass_mₑ": 0.45, "electron_masses_by_direction_mₑ": {"along a": 0.29, "along b": 0.52, "along c": 0.72}, "electron_density_of_states_mass_mₑ": 0.47, "effective_density_of_conduction_states_at_300_K_per_cm3": 8.2e+18, "conduction_bottom_at": "zone-boundary point k = (0, 1, 0)", "distance_to_the_next_conduction_band_eV": 0.23, "hole_mass_mₑ": 1.1, "hole_masses_by_direction_mₑ": {"along c": 0.54, "along a": 2.0, "along b": 2.2}, "hole_density_of_states_mass_mₑ": 1.2, "effective_density_of_valence_states_at_300_K_per_cm3": 3.2e+19, "valence_top_at": "Γ", "distance_to_the_next_valence_band_eV": 0.04}, "structure": {"cell": {"a": 4.376, "b": 14.689, "c": 15.146}, "sites": [["Ba", "4c", 0, 0.1161, 0.25], ["Sr", "8f", 0, 0.3689, 0.0504], ["Mg", "4c", 0, 0.8451, 0.25], ["Se", "4a", 0, 0, 0], ["Se", "4c", 0, 0.4422, 0.25], ["Se", "8f", 0, 0.267, 0.624]], "relaxed_in": "r²SCAN+rVV10", "starting_structure": "a calculated one from the Alexandria database"}, "ground_state": {"method": "r²SCAN+rVV10", "program": "dft", "energy_above_hull_meV_per_atom": 49, "magnetic_order": "none"}, "run_times": {"this_property": ["r²SCAN+rVV10 single point with band energies, 6 runs (16 atoms, 24 k-points): from 14 s (bands at 40 k-points) to 35 s (bands at 320 k-points) on 16 vCPUs, summing to 2.7 min.", "BoltzTraP2, band interpolation and Boltzmann transport (16 atoms, 8 bands, 456 irreducible k-points): 20 s on 4 vCPUs (AMD EPYC).", "Together these used 45 vCPU-minutes."]}}